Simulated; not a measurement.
{"formula": "SrLa2Cr2O7", "space_group": "I4/mmm", "property": "relaxed structure and formation energy", "method": {"name": "r²SCAN+U (U = 1 eV on Cr)", "program": "dft", "known_error": "On oxides and halides with a U in our tests, it missed measured formation enthalpies by 0.03 eV per atom and volumes by 1% on average. Its competing phases and elements may have used any of our builds. Put on one zero, their energies agreed within 0.13 meV per atom in nine of ten, but about one magnetic run in fifty ended in another state."}, "notes": ["A learned potential took the relaxation's first steps, and DFT finished it. No distortion of lower symmetry was looked for, except any that an order of spins or orbitals brings, so the crystal may be unstable against one.", "The hull is built from a list of measured and predicted phases of these elements, in the same method. Most of those were relaxed by a learned potential and then loosely by DFT, which in a few left the potential's cell as it was.", "The energies of the metals with a U, and of O₂, F₂ and Cl₂, each have a shift that is fitted to measured formation enthalpies.", "A label such as O1 counts that element's sites, in the structure's order.", "The formation energy is relative to fcc Sr (ferromagnetic in r²SCAN, unlike the real metal; the moments lower that metal by about 8 meV per Sr atom), double hcp La, Cr's fitted energy and O₂'s fitted energy.", "Our list of phases has no other structure of this formula, so none was compared.", "Its gap is called direct or indirect in the zone of the magnetic cell, which is twice as large as the crystal's primitive cell and folds its bands.", "In our tests on oxides, the gap in r²SCAN with a U missed measured ones by 0.5 eV on average, and was about as often too wide as too narrow.", "r²SCAN+U can choose the wrong magnetic order, or give one to a crystal that really has none."], "values": {"formation_energy_eV_per_atom": -3.171, "energy_above_hull_meV_per_atom": 18, "band_gap_eV": 2.17, "gap_is_direct": false, "least_direct_gap_eV": 2.19, "density_g_per_cm3": 6.32, "volume_Å3_per_atom": 12.74, "magnetic_order": "antiferromagnetic", "kind_of_order_is_decided_in_this_method": true, "net_moment_μB_per_formula_unit": 0.0, "dimensions_of_bonding": 3, "is_polar": false, "nearest_neighbours_Å": {"Cr–O": 1.93, "La–O": 2.39, "Sr–O": 2.75}, "neighbours": {"Sr": "12 O (4 at 2.75 and 8 at 2.83 Å) [SrO₁₂ cuboctahedron]", "La": "9 O (1 at 2.39, 4 at 2.50 and 4 at 2.79 Å)", "Cr": "6 O (1 at 1.93, 4 at 1.95 and 1 at 2.13 Å) [CrO₆ octahedron, uneven bonds, angles 86 to 94°]", "O1": "2 Cr at 1.93 Å (180° apart) and 4 Sr at 2.75 Å", "O2": "1 Cr at 2.13 Å and 5 La (1 at 2.39 and 4 at 2.79 Å)", "O3": "2 Cr at 1.95 Å (173° apart), 2 La at 2.50 Å and 2 Sr at 2.83 Å"}, "shortest_distances_of_other_pairs_Å": {"La–Cr": 3.23, "Sr–Cr": 3.37, "Sr–La": 3.63, "Cr–Cr": 3.87, "Sr–Sr": 3.89, "La–La": 3.89}, "lowest_mixture_of_other_formulas": [{"formula": "SrLaCrO4", "space_group": "C2/m", "share_of_atoms": 0.583, "formation_energy_eV_per_atom": -3.182, "structure_is_from": "our own calculations"}, {"formula": "LaCrO3", "space_group": "Pnma", "share_of_atoms": 0.417, "formation_energy_eV_per_atom": -3.199, "structure_is_from": "the Materials Project"}], "energy_above_that_mixture_meV_per_atom": 18}, "structure": {"cell": {"a": 3.894, "c": 20.166}, "sites": [["Sr", "2a", 0, 0, 0], ["La", "4e", 0, 0, 0.1798], ["Cr", "4e", 0, 0, 0.4041], ["O", "2b", 0, 0, 0.5], ["O", "4e", 0, 0, 0.2984], ["O", "8g", 0, 0.5, 0.1019]], "relaxed_in": "r²SCAN+U (U = 1 eV on Cr)", "before_relaxation": {"source": "a guess, made by putting other elements into a known structure and scaling its cell", "space_group": "I4/mmm", "cell": {"a": 3.888, "c": 20.173}, "sites": [["Sr", "2a", 0, 0, 0], ["La", "4e", 0, 0, 0.1823], ["Cr", "4e", 0, 0, 0.4024], ["O", "2b", 0, 0, 0.5], ["O", "4e", 0, 0, 0.2941], ["O", "8g", 0, 0.5, 0.107]]}}, "notes_on_the_results": {"notes": ["Through its 12 O, Sr shares faces with 4 Sr, 2 La and 8 Cr, and corners with 4 Sr and 8 La. Through its 9 O, La shares faces with 1 Sr, 4 La and 4 Cr, edges with 4 La, and corners with 4 Sr, 4 La and 1 Cr. Through its 6 O, Cr shares faces with 4 Sr and 4 La, and corners with 1 La and 5 Cr (Cr–O–Cr 173 to 180°).", "Occupations of the d shells' natural orbitals, out of 1 for each spin, with U = 1 eV on Cr: Cr, majority 0.98 × 3, 0.30 × 2 and minority 0.24 × 2, 0.12 × 3."]}, "run_times": {"relaxation_and_ground_state": ["The learned potential PET-OMat, first guess at the structure, which DFT may not use (12 atoms): 11 s on 4 vCPUs (AMD EPYC).", "r²SCAN+U single point, 12 runs: from 6 s (12 atoms, 49 k-points, light settings) to 16 s (12 atoms, 256 k-points, spin-polarised) on 4 vCPUs (AMD EPYC), summing to 2.0 min.", "r²SCAN+U single point, 3 runs (24 atoms, spin-polarised): from 7 s (36 k-points, light settings) to 19 s (189 k-points) on 16 vCPUs (AMD EPYC), summing to 34 s.", "r²SCAN+U relaxation (12 atoms, 64 k-points, spin-polarised, 7 steps): 20 s on 4 vCPUs (AMD EPYC).", "r²SCAN+U relaxation (24 atoms, 32 k-points, spin-polarised, 5 steps): 14 s on 16 vCPUs (AMD EPYC).", "r²SCAN+U single point with band energies, 2 runs (24 atoms, 189 k-points, spin-polarised): 25 s (bands at 9 k-points) and 30 s (bands at 44 k-points) on 16 vCPUs (AMD EPYC).", "Together these used 38 vCPU-minutes."]}}